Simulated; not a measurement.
{"formula": "Sr(VO)2(PO4)2", "space_group": "Fdd2", "property": "lattice thermal conductivity", "of": {"temperature_K": 300}, "method": {"name": "the phonons' Boltzmann equation with three-phonon, four-phonon and isotope scattering but none by spins, and wave-like tunnelling between branches, on forces from r²SCAN+U", "program": "The DFT code, phono3py 4.13 and FourPhonon 1.3, with our own scripts for the force constants", "known_error": "In our test of r²SCAN near 300 K on 44 crystals that are bonded in three dimensions, it lay typically 13% above single crystals' measured values and 50% above polycrystals', and one in ten was off by a factor of 2. None of those was a metal or a magnet, or held hydrogen."}, "notes": ["The conductivity is a mean over directions, for the perfect lattice as it is at 0 K, whether or not that survives to this temperature.", "The force constants were fitted to the forces in 70 randomly displaced supercells, with Born charges found by perturbation theory with PBEsol+U, on the crystal as relaxed in that, with a U of 2.4 eV on V.", "The forces are those of the ferromagnetic state that was calculated, at 0 K. Heat that the spins carry is left out, and so is their scattering of phonons. That scattering would lower the lattice's part, above all where the spins are disordered. In our test at 300 K, MnF₂, MnO and MnTe, and NiO and Fe₂O₃ with a U, came out at 0.7 to 1.4 times their measured conductivities, but Cr₂O₃ at 3.4 times.", "The strongest bonds set the cubic forces' share, which says little of a loosely held atom.", "The carriers' medians are weighted by the heat that each mode carries, and that of the free path needn't be the product of the other two. These medians follow whichever modes still carry the heat, so more scattering can raise them.", "Branches are counted from the lowest at each wavevector.", "The phonons' mesh has 180 wavevectors, and a listed mode's share of the heat is that of all its equivalent wavevectors together. The modes nearest Γ also stand for the longer waves that the mesh misses, so their shares, and those of the lowest frequencies, depend on the mesh.", "Tunnelling between branches is in the conductivity, and is left out of the shares of the heat and of the medians.", "The grains' walls are taken to scatter every phonon. The values by axis within one grain have the bulk crystal's tunnelling.", "The heat capacity and the diffusivity too are the vibrations' alone.", "Wavevectors q are in the reciprocal axes of the conventional cell.", "The remaining notes are on the crystal's structure and ground state.", "r²SCAN+U can choose the wrong magnetic order, or give one to a crystal that really has none.", "A U can give moments to a compound with one d electron that really has none, as it does the metal SrVO₃, and VO₂, whose ions really pair."], "caution": "The crystal's structure or ground state is in some doubt; see the notes after the results.", "values": {"conductivity_W_per_m_K": 4.3, "conductivity_by_axis_W_per_m_K": {"a": 3.8, "b": 3.6, "c": 5.5}, "isotopically_pure_conductivity_W_per_m_K": 4.3, "conductivity_in_100_nm_grains_W_per_m_K": 3.1, "conductivity_by_axis_within_one_100_nm_grain_W_per_m_K": {"a": 2.9, "b": 2.4, "c": 3.9}, "frequency_below_which_heat_is_carried_in_100_nm_grains_cm-1": {"50%": 81, "90%": 301}, "percent_of_heat_by_the_lowest_three_branches_in_100_nm_grains": 56, "lattice_thermal_diffusivity_mm2_per_s": 1.8, "isochoric_heat_capacity_MJ_per_m3_K": 2.41, "heat_carriers": {"median_free_path_nm": 38, "median_speed_km_per_s": 3.6, "median_lifetime_ps": 8.5, "percent_of_heat_capacity_that_carries_half_the_heat": 0.55}, "frequency_below_which_heat_is_carried_cm-1": {"50%": 67, "90%": 217}, "percent_of_heat_by_frequency_cm-1": {"0 to 50": 26, "50 to 100": 44, "100 to 150": 13, "150 to 200": 6, "200 to 250": 2, "250 to 300": 1, "300 to 350": 1, "350 to 400": 1, "400 to 450": 1, "over 450": 5}, "percent_of_heat_by_branch": {"1": 28, "2": 23, "3": 18, "4": 2, "5": 1, "6": 2, "7 to 90": 26}, "modes_that_carry_the_most_heat": [{"branch": 3, "at": "q = (0, 0, 1/5)", "equivalent_wavevectors": 2, "frequency_cm-1": 68, "speed_km_per_s": 6.9, "lifetime_ps": 17, "percent_of_heat": 5.5}, {"branch": 2, "at": "q = (0, 1/3, 0)", "equivalent_wavevectors": 2, "frequency_cm-1": 28, "speed_km_per_s": 3.8, "lifetime_ps": 64, "percent_of_heat": 4.3}, {"branch": 1, "at": "q = (0, 0, 1/5)", "equivalent_wavevectors": 2, "frequency_cm-1": 37, "speed_km_per_s": 4.0, "lifetime_ps": 35, "percent_of_heat": 3.9}, {"branch": 1, "at": "q = (0, 1/3, 0)", "equivalent_wavevectors": 2, "frequency_cm-1": 28, "speed_km_per_s": 3.6, "lifetime_ps": 60, "percent_of_heat": 3.7}, {"branch": 3, "at": "q = (1/3, 0, 0)", "equivalent_wavevectors": 2, "frequency_cm-1": 55, "speed_km_per_s": 5.6, "lifetime_ps": 14, "percent_of_heat": 3.1}, {"branch": 1, "at": "q = (1/3, 0, 0)", "equivalent_wavevectors": 2, "frequency_cm-1": 38, "speed_km_per_s": 3.9, "lifetime_ps": 28, "percent_of_heat": 3.1}, {"branch": 3, "at": "q = (0, 1/3, 0)", "equivalent_wavevectors": 2, "frequency_cm-1": 54, "speed_km_per_s": 7.5, "lifetime_ps": 11, "percent_of_heat": 2.8}, {"branch": 1, "at": "q = (1/3, 1/3, 1/5)", "equivalent_wavevectors": 8, "frequency_cm-1": 48, "speed_km_per_s": 3.1, "lifetime_ps": 15, "percent_of_heat": 2.8}], "heat_capacity_weighted_anharmonic_linewidth_percent_of_frequency": 1.5, "cubic_forces_at_classical_thermal_displacements_percent_of_harmonic": 13, "four_phonon_percent_of_heat_carrying_phonons_scattering": 7, "tunnelling_percent_of_conductivity": 11}, "structure": {"cell": {"a": 11.894, "b": 15.987, "c": 7.257}, "sites": [["Sr", "8a", 0, 0, 0], ["V", "16b", 0.1108, 0.1185, 0.6052], ["P", "16b", 0.0001, 0.2094, 0.9949], ["O", "16b", 0.002, 0.084, 0.4934], ["O", "16b", 0.0102, 0.151, 0.8274], ["O", "16b", 0.0132, 0.3469, 0.6659], ["O", "16b", 0.103, 0.2324, 0.485], ["O", "16b", 0.1055, 0.2654, 0.0053]], "relaxed_in": "r²SCAN+U (U = 1 eV on V)", "starting_structure": "a measured one from the Crystallography Open Database"}, "ground_state": {"method": "r²SCAN+U", "program": "dft", "energy_above_hull_meV_per_atom": 0, "magnetic_order": "ferromagnetic", "kind_of_order_is_decided_in_this_method": false}, "notes_on_the_results": {"notes": ["The conductivity would be 7% higher without four-phonon scattering, and 2% higher in the relaxation-time approximation.", "Our own correction for the longest sound waves, which phono3py's mesh samples poorly, gives 17% of the conductivity.", "Tunnelling isn't calculated again for the mean values without four-phonon scattering, with one isotope of each element and in grains, but is held at 0.48 W/(m K).", "By the fitted force constants, the lowest optical mode at Γ is 88 cm⁻¹, with 71% of its kinetic energy on Sr and 21% on O; and the lowest mode of the waves that double the cell, at the zone-boundary point q = (0, 1, 0), is 58 cm⁻¹, with 47% of its kinetic energy on Sr, 28% on O and 17% on V.", "A separate calculation of its harmonic spectrum, by frozen waves, found no imaginary mode at its own wavevectors.", "The remaining notes are on the crystal's structure and ground state.", "The magnetic order is undecided, since the lowest states are too close to rank with confidence.", "The gap depends on the order: in r²SCAN+U and on the same k-points, another state, with opposed spins and no net moment, has a gap that is 0.12 eV wider."]}, "run_times": {"this_property": ["Drawing of randomly displaced supercells: 4 s on 4 vCPUs (AMD EPYC).", "r²SCAN+U single point, 74 runs (spin-polarised): from 37 s (90 atoms, 6 k-points) to 4.3 min (150 atoms, 12 k-points) on 16 vCPUs (AMD EPYC), summing to 1.9 h.", "PBEsol+U single point, 2 runs (30 atoms, 32 k-points, spin-polarised): 40 to 41 s each on 4 vCPUs (AMD EPYC).", "PBEsol+U single point (30 atoms, 135 k-points, spin-polarised): 37 s on 16 vCPUs (AMD EPYC).", "PBEsol+U search for the lowest filling of the orbitals (30 atoms, 12 k-points, spin-polarised, light settings): 72 s on 4 vCPUs (AMD EPYC).", "PBEsol+U relaxation (30 atoms, 32 k-points, spin-polarised, 6 steps): 33 s on 16 vCPUs (AMD EPYC).", "PBEsol+U single point with band energies, 3 runs (30 atoms, 135 k-points, spin-polarised): from 51 s (bands at 23 k-points) to 71 s (bands at 65 k-points) on 16 vCPUs (AMD EPYC), summing to 3.0 min.", "PBEsol+U DFPT permittivity and Born charges with their ground state (30 atoms, 48 k-points, 96-point k-mesh for the field's response in a reduced basis, spin-polarised): 11 min on 16 vCPUs (AMD EPYC).", "phono3py and FourPhonon, phonon Boltzmann transport with three-phonon scattering and randomly sampled four-phonon processes, after a fit of force constants to given forces (30 atoms, 180 three-phonon q-points): 8.7 min on 16 vCPUs (Intel Xeon).", "Together these used 36 vCPU-hours."]}}